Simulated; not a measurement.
{"formula": "HfCoCuSn", "space_group": "F-43m", "property": "magnetic ground state among collinear orders", "method": {"name": "r²SCAN", "program": "dft", "known_error": "On insulators without a U in our tests, it told rightly whether a magnet has a net moment or is an antiferromagnet in 124 of 135, missed measured ordered moments by 0.4 μB on average, and gave an order to 9 of 22 that really have none. Its competing phases and elements may have used any of our builds. Put on one zero, their energies agreed within 0.13 meV per atom in nine of ten, but about one magnetic run in fifty ended in another state."}, "notes": ["The moments are spins alone, and a site's is that within a sphere whose radius is about 0.4 of its atom's shortest bond.", "The values with spin–orbit coupling rest on a further run, with no atom moved and the spins started along c. All the others leave it out.", "r²SCAN puts the magnetic metals Cr, Fe and Co too low in energy beside many of their compounds, so one that has been made can seem unstable, most of all where that element is among its competing phases."], "caution": "Some of these results are doubtful; see the notes after them.", "values": {"magnetic_order": "antiferromagnetic", "kind_of_order_is_decided_in_this_method": true, "net_moment_μB_per_formula_unit": 0.0, "site_moments_μB": {"Co": [0.84, -0.84]}, "with_spin_orbit": {"sizes_of_spin_moments_μB": {"Co": 0.81}}, "without_it_on_the_same_k_points": {"sizes_of_spin_moments_μB": {"Co": 0.82}}, "list_of_orders": [{"order": "the ground state's order (spins opposed in half of the Co–Co pairs at 4.42 Å)", "energy_meV_per_magnetic_atom": -29}, {"order": "no moments", "energy_meV_per_magnetic_atom": 0}, {"order": "spins opposed in 2/3 of the Co–Co pairs at 4.42 Å (0.4 μB on Co)", "energy_meV_per_magnetic_atom": 0.6}]}, "structure": {"cell": {"a": 6.27}, "sites": [["Hf", "4a", 0, 0, 0], ["Co", "4c", 0.25, 0.25, 0.25], ["Cu", "4d", 0.75, 0.75, 0.75], ["Sn", "4b", 0.5, 0.5, 0.5]], "relaxed_in": "r²SCAN", "starting_structure": "a calculated one from the Open Quantum Materials Database"}, "ground_state": {"method": "r²SCAN", "program": "dft", "energy_above_hull_meV_per_atom": 110}, "notes_on_the_results": {"notes": ["By their coarse meshes of k-points, the list's energies can be several meV off.", "Spins are opposed in half of the Co–Co pairs at 4.43 Å and in all at 6.27 Å. The spins form alternating (111) layers, 3.6 Å apart.", "This is the lowest state found from six collinear starts. The list's distances and energies, per Co, are from rougher runs with fewer k-points, on the structure relaxed from parallel spins. With the two compared states relaxed and with the full k-points, this state lies 32 meV per Co below the state without moments.", "In its magnetic order, a distortion strains the crystal by up to 0.2% and shifts atoms by up to 0.01 Å, which is averaged out in the structure that is given.", "Calculated moments can open a gap as narrow as this crystal's in one that is really a metal, as r²SCAN's do in TaSe₂, though a real gap may also be wider."]}}